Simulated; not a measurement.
{"formula": "Ba3Ta2O8", "space_group": "R-3m", "property": "electronic permittivity and Born charges", "method": {"name": "HSE06 perturbation theory, with the ions held, on the structure from r²SCAN", "program": "dft", "known_error": "In our tests of HSE06 on 19 crystals without moments, the electronic permittivity was typically 2% from the measured one, and at worst 35% too low."}, "notes": ["The indices and the reflectance, at normal incidence, hold well below the gap and above the vibrations, and the polarisability is by Clausius and Mossotti's relation. A single permittivity is a mean over directions, and the single index and the reflectance follow from the mean electronic permittivity. The principal indices are listed lowest first, and the birefringence is their spread.", "Tensors have x along a and y in the plane of a and b, and a Born tensor is that of the atom at its site's listed position, with a row for each direction of the field. An element's sites are numbered in the structure's order.", "The values leave out spin–orbit coupling.", "The remaining notes are on the crystal's structure and ground state.", "In a wide-gap oxide of Ti, V, Nb, Ta, Mo or W, the gap in r²SCAN is typically 0 to 15% below the measured edge of absorption, by our tests."], "caution": "Some of these results are doubtful; see the notes after them.", "values": {"electronic_permittivity": 3.32, "refractive_index": 1.82, "principal_refractive_indices": [1.812, 1.812, 1.845], "birefringence": 0.033, "reflectance_below_the_gap": 0.085, "electronic_polarisability_Å3_per_formula_unit": 23.7, "electronic_permittivity_tensor": [[3.28, 0, 0], [0, 3.28, 0], [0, 0, 3.4]], "born_charges_e": [{"site": "Ba1", "mean": 2.74, "tensor": [[2.74, 0, 0], [0, 2.74, 0], [0, 0, 2.73]]}, {"site": "Ba2", "mean": 2.94, "tensor": [[2.65, 0, 0], [0, 2.65, 0], [0, 0, 3.52]]}, {"site": "Ta", "mean": 3.78, "tensor": [[3.72, 0, 0], [0, 3.72, 0], [0, 0, 3.91]]}, {"site": "O1", "mean": -1.97, "tensor": [[-1.17, 0, 0], [0, -1.17, 0], [0, 0, -3.56]]}, {"site": "O2", "mean": -2.04, "tensor": [[-2.61, 0.73, 0.51], [0.73, -1.77, -0.3], [0.54, -0.31, -1.74]]}]}, "structure": {"cell": {"a": 6.073, "c": 21.344}, "sites": [["Ba", "3a", 0, 0, 0], ["Ba", "6c", 0, 0, 0.199], ["Ta", "6c", 0, 0, 0.4055], ["O", "6c", 0, 0, 0.3193], ["O", "18h", 0.1662, 0.8338, 0.5656]], "relaxed_in": "r²SCAN", "starting_structure": "a calculated one, made by putting other elements into a structure from the Materials Project or the Crystallography Open Database and relaxing it with the learned potential PET-OMat"}, "ground_state": {"method": "r²SCAN", "program": "dft", "energy_above_hull_meV_per_atom": 51, "magnetic_order": "none"}, "notes_on_the_results": {"notes": ["The structure's stability wasn't tested in HSE06. In r²SCAN a vibration at Γ is imaginary, at 47i cm⁻¹."]}, "run_times": {"this_property": ["HSE06 single point (13 atoms, 16 k-points): 8 s on 16 vCPUs (AMD EPYC).", "HSE06 DFPT permittivity and Born charges with their ground state (13 atoms, 16 k-points): 2.2 min on 16 vCPUs (AMD EPYC).", "Together these used 38 vCPU-minutes."]}}